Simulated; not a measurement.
{"formula": "CrNi9Sn2", "space_group": "P4/mmm", "property": "Mössbauer parameters", "of": {"nucleus": "119Sn"}, "method": {"name": "r²SCAN", "program": "dft", "known_error": "In our tests its isomer shifts missed 27 measured ones by 0.12 mm/s on average, and its splittings were typically a quarter off, and too large for tin(II)."}, "notes": ["The parameters are for atoms at rest. Velocities are for the γ ray of 23.87 keV. The splitting has the sign of eQVzz, for the excited level's tabulated quadrupole moment Q of −132 mb (Stone, IAEA, INDC(NDS)-0833, 2021).", "The hyperfine field rests on the calculated magnetic order, leaves out its orbital and dipolar parts, and isn't given as a value. At Sb in Pd₂MnSb it was 15% too large (Phys. Rev. C 13, OSTI 7362589).", "The isomer shift is against CaSnO₃ or SnO₂, from the density at the nucleus by a straight line that is fitted to the measured shifts of 27 sites. How well it ranks similar crystals hasn't been tested.", "Spin–orbit coupling is left out, which can move the gradients at and beside Sn. In our tests it moved some heavy elements' by next to nothing, and Bi's in Bi₂Se₃ by over half.", "The gradients are those of the magnetic state, whose order, uneven filling of the orbitals or slight distortion can give a site a gradient or an asymmetry that the structure's symmetry forbids.", "The remaining notes are on the crystal's structure and ground state.", "r²SCAN puts the magnetic metals Cr, Fe and Co too low in energy beside many of their compounds, so one that has been made can seem unstable, most of all where that element is among its competing phases.", "r²SCAN can give a metal moments that are too large, or that the real one lacks, and can choose the wrong order."], "caution": "The crystal's structure or ground state is in some doubt; see the notes after the results.", "structure": {"cell": {"a": 3.645, "c": 10.836}, "sites": [["Cr", "1a", 0, 0, 0], ["Ni", "1c", 0.5, 0.5, 0], ["Ni", "2e", 0, 0.5, 0.5], ["Ni", "2h", 0.5, 0.5, 0.3284], ["Ni", "4i", 0, 0.5, 0.1544], ["Sn", "2g", 0, 0, 0.3278]], "relaxed_in": "r²SCAN", "starting_structure": "a calculated one from the Alexandria database"}, "values": {"sites": {"Sn": {"isomer_shift_mm_per_s": 1.38, "quadrupole_splitting_mm_per_s": -0.06, "Vzz_1e21_V_per_m2": 0.67, "asymmetry": 0, "Vzz_axis": "along c", "contact_hyperfine_field_T": null}}}, "ground_state": {"method": "r²SCAN", "program": "dft", "energy_above_hull_meV_per_atom": 25, "magnetic_order": "ferromagnetic", "kind_of_order_is_decided_in_this_method": false}, "notes_on_the_results": {"notes": ["At Sn the calculation gives a contact hyperfine field of −7.3 T, counted as positive along the crystal's net spin moment.", "By Löwdin's projections, Sn's valence shell holds 1.46 s and 3.07 p electrons, of which the p orbital along the axis of Vzz holds 1.04 electrons, and the two across it 1.02 each on average. These counts move charge from anions to cations, so they compare only between sites with like neighbours, and to about 0.03 electron. In our tests an imbalance of under 0.2 electron followed the gradient poorly. In a few test crystals an s electron was worth about +3.6 mm/s of shift, and a p electron −0.4.", "The remaining notes are on the crystal's structure and ground state.", "The magnetic order is undecided, since the lowest states are too close to rank with confidence."]}, "run_times": {"this_property": ["r²SCAN single point with electric field gradients (12 atoms, 1,296 k-points, spin-polarised): 4.5 min on 32 vCPUs (AMD EPYC).", "r²SCAN single point with electric field gradients (12 atoms, 588 k-points, spin-polarised): 70 s on 16 vCPUs (AMD EPYC).", "r²SCAN single point (12 atoms, 784 k-points, spin-polarised): 1.8 min on 16 vCPUs (AMD EPYC).", "Together these used 3.2 vCPU-hours."]}}